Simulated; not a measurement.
{"title": "Br₂ breaking the Ge–Ge dimer bond of (*Ge)₂(*GeCl)GeCl, on Ge(100)-(2×1), with one Cl on each dimer atom", "sort": "cleavage of a dimer bond", "process": "chemical etching, by neutral molecules or atoms in a vacuum, with no ions, light or solvent", "equation": "(*Ge)₂(*GeCl)GeCl + Br₂(g) → (*Ge)₂GeBrCl + *GeBrCl", "notation": "A star marks an atom that is bound to the rest of the solid, a dot a dangling bond, and (g) one molecule or atom in the gas.", "surface": "Ge(100)-(2×1), with one Cl on each dimer atom.", "molecules": ["Br₂, bromine"], "series": [{"series": "A molecule breaks one of a surface atom's bonds (the proton's relay: none; the surface: Ge(100)-(2×1), with one Cl on each dimer atom; the site: 1; the bond: to *GeCl (a dimer bond); the atom's end groups: Cl; the atom's bonds to the solid: 3)", "what_changes": "the etchant", "here": "Br₂"}, {"series": "A molecule breaks one of a surface atom's bonds (the etchant: Br₂; the proton's relay: none; the atom's end groups: Cl; the atom's bonds to the solid: 3; the kind of bond: one to the solid)", "what_changes": "the surface and its site", "here": "Ge(100)-(2×1), with one Cl on each dimer atom; site 1; (*Ge)₂(*GeCl)GeCl; bond to *GeCl (a dimer bond)"}, {"series": "A molecule breaks one of a surface atom's bonds (the etchant: Br₂; the proton's relay: none; the surface: Ge(100)-(2×1), with one Cl on each dimer atom; the site: 1; the atom's end groups at first: Cl; the kind of bond: one to the solid; the earlier steps' gas: Cl₂)", "what_changes": "the number of earlier steps on that atom", "here": "0, (*Ge)₂(*GeCl)GeCl, bond to *GeCl (a dimer bond)"}], "method": {"slab": "The slab was cut from the bulk crystal, with 7 atomic layers and an H-capped back. The lowest 2 layers and their H are held. For this record DFT relaxed all but the 32 held atoms of the slab's 80 (Ge₅₆H₁₆Cl₈), in a periodic cell of 11.31 by 11.31 Å at 90° (1.28 nm²) that is 27.5 Å high. The cell's sides and the held atoms' places were set beforehand, with our DFT code, another plane-wave PAW code.", "dft": "Plane-wave PAW DFT in VASP 6.6.1, with a cutoff of 500 eV, a 2×2 mesh of k-points shifted from Γ by 0.5 and 0.5 of a step, Gaussian smearing of 0.01 eV and a dipole correction. Each gas is one molecule in a box, at the same cutoff. The PAW datasets are VASP's Br_GW, Cl_h, Ge_GW, Ge_d and H_GW, whose projectors are applied in real space on slabs. Of an element's two, the one with the d shell as valence is for its atoms in the bonds that the search named, those that leave, those bound to N, O or F before the step, and a gas's. Structures were converged on r²SCAN+rVV10's own forces, to 0.03 eV/Å unless a doubt says otherwise, by our optimiser, in which a learned potential only chooses the next point. Each energy is then a single point from a fresh start, with its total moment held at a whole number. Where a closed shell on a slab had orbitals that polarise easily, or a narrow gap, a start with opposed moments was tried too, and a triplet if that won, if the gap was narrow or, in r²SCAN+rVV10, if one atom had filled and empty levels close together. A molecule with a small gap was tried at other total moments. Other methods began from r²SCAN+rVV10's moments, and on a slab kept an open shell's total. The lowest state is given, and that search can miss a lower one. The values in HSE06-D3(BJ), rev-vdW-DF2 and RPBE are such single points on r²SCAN+rVV10's structures, and not those methods' own minima or saddles. RPBE has no dispersion term, so can put a state that dispersion binds, as it does a large adsorbed molecule, far too high. Short launches in RPBE start each run, seed its spins, and print the charges of r²SCAN+rVV10's orbitals, which they then hold still. Their energies and forces, of which VASP can warn, aren't used. HSE06's exact exchange is on VASP's coarser grid (PRECFOCK = Fast), which by an estimate puts about 1% of such cases off by 0.02 to 0.05 eV, or over 10% of a small value.", "search": "Paths were searched with the potential PET-MAD (PET-MAD-S 1.6, learned from r²SCAN without spin), with D3(BJ) added. From 1 choice of reacting atoms it relaxed 80 poses with the bonds half made, tried to climb from 2 of them to saddles, and drove the bonds from 26 other starts, and found 0 paths. 2 of the lowest paths were then tried in DFT. The record gives one that runs downhill from the gas if there is one, and otherwise the lowest, preferring those without side reactions. Each saddle has a negative curvature in DFT, and was followed down on both sides. A lower path, or another reaction altogether, may exist. Any barrier between the gas and the path's start wasn't searched for in DFT. Beside those counts, a second search from 22 new starts, with another learned potential, offered DFT two further paths. The path that is given came from it. Paths that begin after some other reaction were refused. That was so for 26 of the first search's tries, so another reaction may come first. The lowest product was also sought by a second search, from new starts.", "clusters": "A value “on a cluster” is the slab's in HSE06-D3(BJ), plus the named method's less HSE06-D3(BJ)'s on H12Br2Cl2Ge9, which is cut from each structure around the reacting atoms, with H on its 12 cut bonds. A gas is its own cluster. Those runs are PySCF's, all-electron and scalar-relativistic (X2C), with density fitting and no counterpoise correction. The functionals are in x2c-TZVPPall with added diffuse functions, and the VV10 and rVV10 terms are evaluated on densities that were converged without them. Whatever the cluster leaves out, such as most of a molecule's binding by dispersion, stays the hybrid's. As a test of the cut, the change from r²SCAN+rVV10 to HSE06-D3(BJ) in the barrier differs by 0.00 eV between cluster and slab, or 0% of that value. In six steps of deposition, ωB97M-V's values on a cluster lay a mean 0.07 eV (6%) from its values on the whole slab in our DFT code, mostly binding more, and 0.19 eV (25%) for one adsorption.", "zero_point_terms": "They are harmonic, from the vibrations of 10 atoms at and around the reacting bonds, with all the others held. DFT's are from central differences of 0.03 Å, which soften the turning of an X–H, so that a free H₂'s or HF's reads up to about 200i cm⁻¹. "}, "known_errors": ["Where 17 saddles from the same search were set against experiments, mostly for small molecules on silicon and metals, r²SCAN+rVV10's energy from the gas was off by 0.38 eV on average (70% of their mean size), and too low in 16. Against seven measured activation energies of eliminations from silanes, halodisilanes and germanes in the gas, r²SCAN+rVV10 with zero-point terms was off by 0.18 eV on average (8%), and missed our mark on the changes between like reactions (0.28 eV off, or about 100% of their mean size). On those molecules ωB97M-V (7%) and CCSD(T) (5%) met our marks. The highest step of one atom's removal didn't predict the measured activation energies of eight whole etches of Si and SiO₂, and missed our mark. Three of those, all by halogens or their atoms, had a stage for which no path to a stable product was found, and the other five were off by 0.8 eV on average (about 80%). These checks, and any counts of repeated searches, are from calculations in our DFT code, another code. The quickest 26 of 28 steps that were searched afresh in both codes had the same sort of outcome, though in one a search found only a part of the path. Their r²SCAN+rVV10 barriers and other energies differed by a mean 0.018 eV (under 2%), and by at most 0.05 eV but for two reaction energies (0.13 and 0.28 eV), whose searches probably found different products. The other 2 weren't compared.", "In a random 44 steps with a whole barrier, a harder search from another seed moved that by a mean 0.04 eV (3%), and lowered no highest saddle by over 0.05 eV, but in two it found only a barrier 0.3 or 0.5 eV (5 or 48%) higher. Of eight with a partial or stray path, it lowered one by 1.05 eV (75% of those barriers' mean). Of 11 with no barrier, it gave a saddle in one. ", "Energies are electronic ones, extrapolated to no smearing, with no zero-point, thermal or entropy terms and no spin–orbit coupling. They hold for this slab and coverage, and the slab's size wasn't varied for this case."], "doubts": ["In this step both of the molecule's halves form new bonds. A step in which one atom is taken and the rest escapes as a radical wasn't searched, and may be easier.", "Some of these results are doubtful; see the notes after them."], "reacting_bonds": {"mechanism_searched": "The reacting Ge atom gains Br, and the Ge atom from which it parts gains Br.", "site_and_mechanism": "directly", "bonds_to_form": ["Ge49–Br81", "Ge52–Br82"], "bonds_to_break": ["Br81–Br82", "Ge49–Ge52"]}, "outcome": "Two saddles were found on the path.", "values": [{"quantity": "barrier", "definition": "The energy of saddle 1 less that of the path's start. It's the path's largest rise from a minimum to a later saddle. Each method takes its own largest such value, among the sound states that it calculated, so in RPBE and ωB97M-V on a cluster it's from the path's start to saddle 2.", "eV": {"r²SCAN+rVV10": 0.4, "HSE06-D3(BJ)": 0.47, "rev-vdW-DF2": 0.29, "RPBE": 1.15, "ωB97M-V on a cluster": 0.64}, "agreement": "The slab's 3 methods with dispersion span 0.18 eV, or 45% of r²SCAN+rVV10's value.", "zero_point_term_to_add_eV": {"r²SCAN+rVV10": 0.0}}, {"quantity": "saddle's energy from the gas", "definition": "The energy of saddle 1 less that of the reactants apart. It's negative where the saddle lies below the gas's level. Each method takes its own largest such value, among the sound states that it calculated, so in RPBE and ωB97M-V on a cluster it's from the reactants apart to saddle 2.", "eV": {"r²SCAN+rVV10": 0.19, "HSE06-D3(BJ)": 0.21, "rev-vdW-DF2": 0.07, "RPBE": 1.28, "ωB97M-V on a cluster": 0.42}, "agreement": "The slab's 3 methods with dispersion agree on the sign, and span 0.14 eV, or 74% of r²SCAN+rVV10's value. RPBE, without dispersion, has the same sign as r²SCAN+rVV10.", "zero_point_term_to_add_eV": {"r²SCAN+rVV10": 0.01}}, {"quantity": "reverse barrier", "definition": "The energy of saddle 1 less that of the path's end. It's the largest such rise on the way back from the path's end. Each method takes its own largest such value, among the sound states that it calculated, so in RPBE and ωB97M-V on a cluster it's from the path's end to saddle 2.", "eV": {"r²SCAN+rVV10": 1.2, "HSE06-D3(BJ)": 1.18, "rev-vdW-DF2": 1.12, "RPBE": 0.77, "ωB97M-V on a cluster": 1.33}, "agreement": "The slab's 3 methods with dispersion span 0.08 eV, or 7% of r²SCAN+rVV10's value.", "zero_point_term_to_add_eV": {"r²SCAN+rVV10": -0.02}}, {"quantity": "largest rise", "definition": "Each method's own largest rise from one state to a later one, between the reactants and the products, among the states that it calculated. In r²SCAN+rVV10 it's from the path's start to saddle 1.", "eV": {"r²SCAN+rVV10": 0.4, "HSE06-D3(BJ)": 0.47, "rev-vdW-DF2": 0.29, "RPBE": 1.28, "ωB97M-V on a cluster": 0.64}, "agreement": "The slab's 3 methods with dispersion span 0.18 eV, or 45% of r²SCAN+rVV10's value.", "zero_point_term_to_add_eV": {"r²SCAN+rVV10": 0.0}}, {"quantity": "adsorption energy", "definition": "The energy of the path's start less that of the reactants apart. It's negative where the gas binds, before it reacts. Only places near the reacting sites were searched.", "eV": {"r²SCAN+rVV10": -0.21, "HSE06-D3(BJ)": -0.26, "rev-vdW-DF2": -0.21, "RPBE": 0.13, "ωB97M-V on a cluster": -0.22}, "agreement": "The slab's 3 methods with dispersion agree on the sign, and span 0.05 eV, or 24% of r²SCAN+rVV10's value. RPBE, without dispersion, has the opposite sign to r²SCAN+rVV10.", "zero_point_term_to_add_eV": {"r²SCAN+rVV10": 0.01}}, {"quantity": "reaction energy", "definition": "The energy of the path's end less that of the reactants apart. It's negative where the step releases energy. The product is the minimum in which this path ends, and may not be the lowest.", "eV": {"r²SCAN+rVV10": -1.01, "HSE06-D3(BJ)": -0.98, "rev-vdW-DF2": -1.04, "RPBE": 0.51, "ωB97M-V on a cluster": -0.91}, "agreement": "The slab's 3 methods with dispersion agree on the sign, and span 0.06 eV, or 6% of r²SCAN+rVV10's value. RPBE, without dispersion, has the opposite sign to r²SCAN+rVV10.", "zero_point_term_to_add_eV": {"r²SCAN+rVV10": 0.02}}], "rate_constants": {"about": "log₁₀ of rates in s⁻¹ over one saddle at one site, by harmonic transition-state theory. Each takes its method's energies, and r²SCAN+rVV10's quantum vibrations of the atoms that the zero-point terms cover, with those under 50 cm⁻¹ raised to that. The spread is that of the methods with dispersion. It isn't the whole error, since tunnelling, other paths, anharmonic motion and the other atoms' entropy are left out. None is given where a barrier is too low for the theory, or from a molecule that the method binds by under 3kT. They haven't been checked against measurements, and aren't rates of growth or etching.", "tables": [{"of": "From the gas over saddle 1. It's for a free site and an ideal gas at 1 Torr, and holds while adsorbed molecules mostly desorb again. None is given where they would mostly fill the site. In RPBE and ωB97M-V on a cluster another of the path's rises is larger, so there the step can be slower than this.", "rates": [{"celsius": 25, "log10_per_second": {"r²SCAN+rVV10": -2.0, "HSE06-D3(BJ)": -2.4, "rev-vdW-DF2": -0.1, "RPBE": -15.8, "ωB97M-V on a cluster": -5.4}, "spread_in_decades": 5.3}, {"celsius": 250, "log10_per_second": {"r²SCAN+rVV10": -0.3, "HSE06-D3(BJ)": -0.5, "rev-vdW-DF2": 0.8, "RPBE": -8.2, "ωB97M-V on a cluster": -2.2}, "spread_in_decades": 3.0}, {"celsius": 600, "log10_per_second": {"r²SCAN+rVV10": 0.7, "HSE06-D3(BJ)": 0.6, "rev-vdW-DF2": 1.4, "RPBE": -4.0, "ωB97M-V on a cluster": -0.4}, "spread_in_decades": 1.8}]}, {"of": "From the path's start over saddle 1. The molecule can desorb instead, so this doesn't rank gases by how readily they react. In ωB97M-V on a cluster another of the path's rises is larger, so there the step can be slower than this.", "rates": [{"celsius": 25, "log10_per_second": {"r²SCAN+rVV10": 5.3, "HSE06-D3(BJ)": 4.1, "rev-vdW-DF2": 7.2, "RPBE": null, "ωB97M-V on a cluster": 1.7}, "spread_in_decades": 5.5}, {"celsius": 250, "log10_per_second": {"r²SCAN+rVV10": 8.1, "HSE06-D3(BJ)": 7.5, "rev-vdW-DF2": 9.2, "RPBE": null, "ωB97M-V on a cluster": 6.1}, "spread_in_decades": 3.1}, {"celsius": 600, "log10_per_second": {"r²SCAN+rVV10": null, "HSE06-D3(BJ)": 9.3, "rev-vdW-DF2": null, "RPBE": null, "ωB97M-V on a cluster": null}}]}, {"of": "Backwards from the path's end over saddle 1. In RPBE and ωB97M-V on a cluster another of the path's rises is larger, so there the step can be slower than this.", "rates": [{"celsius": 25, "log10_per_second": {"r²SCAN+rVV10": -7.3, "HSE06-D3(BJ)": -7.0, "rev-vdW-DF2": -5.9, "RPBE": 4.8, "ωB97M-V on a cluster": -8.9}, "spread_in_decades": 3.0}, {"celsius": 250, "log10_per_second": {"r²SCAN+rVV10": 1.4, "HSE06-D3(BJ)": 1.6, "rev-vdW-DF2": 2.2, "RPBE": 8.3, "ωB97M-V on a cluster": 0.5}, "spread_in_decades": 1.7}, {"celsius": 600, "log10_per_second": {"r²SCAN+rVV10": 6.0, "HSE06-D3(BJ)": 6.2, "rev-vdW-DF2": 6.5, "RPBE": 10.2, "ωB97M-V on a cluster": 5.5}, "spread_in_decades": 1.0}]}]}, "notes": ["A separate search over sites and conformers found no product of this equation alone that lies more than 0.05 eV below this path's."], "states": {"about": "All of these are r²SCAN+rVV10's, unless a key names another method. An atom's number is its place in the cell, and a bonded neighbour is any atom within about 1.3 times the sum of the covalent radii, which at a saddle can be a mere contact. Energies count from the surface before the step, with any arriving gas far away. An imaginary wavenumber is from DFT's curvature along a direction that the optimiser's model gave, so its size is roughly a lower limit. A slab's gap and edges are those of the whole thin slab at its k-points, surface states and underside included, so they aren't the material's own. Those points omit Γ, so they can overstate even the slab's gap, and serve only to compare states. Where a molecule has no bound empty level, its LUMO is a state of its box. The dipole is the whole cell's, and is positive where its positive end is on top. Bader's charges are left out where their basins were doubtful, and on a slab with covalent bonds between like atoms, where their signs can mislead. Hirshfeld's are on another scale, and are usually several times smaller. ", "in_order": [{"state": "the surface before the step", "is": "a minimum", "lengths_Å": {"Ge49–Ge52": 2.52}, "bonded_neighbours_Å": {"Ge49": "Cl73 2.15, Ge41 2.45, Ge42 2.45, Ge52 2.52", "Ge52": "Cl76 2.15, Ge44 2.45, Ge45 2.45, Ge49 2.52"}, "hirshfeld_charges_e": {"Ge49": 0.12, "Ge52": 0.12}, "gap_eV": {"r²SCAN+rVV10": 1.32, "HSE06-D3(BJ)": 1.69}, "band_edges_from_the_vacuum_eV": {"r²SCAN+rVV10": {"highest_filled": -6.41, "lowest_empty": -5.1}, "HSE06-D3(BJ)": {"highest_filled": -6.68, "lowest_empty": -4.99}}, "dipole_e_Å": -1.15}, {"state": "the arriving gas", "is": "a molecule of Br₂", "lengths_Å": {"Br81–Br82": 2.29}, "bonded_neighbours_Å": {"Br81": "Br82 2.29", "Br82": "Br81 2.29"}, "hirshfeld_charges_e": {"Br81": 0.0, "Br82": 0.0}, "homo_lumo_gap_eV": {"r²SCAN+rVV10": 2.64, "HSE06-D3(BJ)": 3.7}}, {"state": "the path's start", "is": "a minimum", "energy_eV": -0.21, "lengths_Å": {"Ge49–Br81": 6.79, "Ge52–Br82": 4.93, "Br81–Br82": 2.29, "Ge49–Ge52": 2.52}, "bonded_neighbours_Å": {"Ge49": "Cl73 2.16, Ge42 2.45, Ge41 2.45, Ge52 2.52", "Ge52": "Cl76 2.15, Ge45 2.45, Ge44 2.45, Ge49 2.52", "Br81": "Br82 2.29", "Br82": "Br81 2.29"}, "hirshfeld_charges_e": {"Ge49": 0.11, "Ge52": 0.11, "Br81": -0.01, "Br82": -0.01}, "gap_eV": {"r²SCAN+rVV10": 1.31, "HSE06-D3(BJ)": 1.68}, "dipole_e_Å": -1.18}, {"state": "saddle 1", "is": "a saddle", "energy_eV": 0.19, "lengths_Å": {"Ge49–Br81": 5.31, "Ge52–Br82": 3.11, "Br81–Br82": 2.34, "Ge49–Ge52": 2.72}, "angles_deg": {"Br82–Br81–Ge49": 15, "Ge52–Ge49–Br81": 75, "Br81–Br82–Ge52": 153, "Ge49–Ge52–Br82": 64}, "bonded_neighbours_Å": {"Ge49": "Cl73 2.17, Ge42 2.46, Ge41 2.46, Ge52 2.72", "Ge52": "Cl76 2.17, Ge45 2.46, Ge44 2.46, Ge49 2.72", "Br81": "Br82 2.34", "Br82": "Br81 2.34"}, "hirshfeld_charges_e": {"Ge49": 0.12, "Ge52": 0.12, "Br81": -0.01, "Br82": 0.03}, "gap_eV": {"r²SCAN+rVV10": 1.14, "HSE06-D3(BJ)": 1.56}, "dipole_e_Å": -1.08}, {"state": "intermediate 1", "is": "a minimum", "energy_eV": -0.24, "lengths_Å": {"Ge49–Br81": 4.05, "Ge52–Br82": 2.56, "Br81–Br82": 2.66, "Ge49–Ge52": 3.47}, "bonded_neighbours_Å": {"Ge49": "Cl73 2.13, Ge41 2.43, Ge42 2.43, Br82 2.48", "Ge52": "Cl76 2.16, Ge44 2.43, Ge45 2.44, Br82 2.56", "Br81": "Br82 2.66", "Br82": "Ge49 2.48, Ge52 2.56, Br81 2.66"}, "hirshfeld_charges_e": {"Ge49": 0.17, "Ge52": 0.11, "Br81": -0.29, "Br82": 0.12}, "gap_eV": {"r²SCAN+rVV10": 1.25, "HSE06-D3(BJ)": 1.55}, "dipole_e_Å": -1.58, "other_bonds_since_the_reactants": "Ge49–Br82 formed"}, {"state": "saddle 2", "is": "a saddle", "energy_eV": 0.01, "lengths_Å": {"Ge49–Br81": 3.41, "Ge52–Br82": 2.52, "Br81–Br82": 2.82, "Ge49–Ge52": 3.74}, "angles_deg": {"Br82–Br81–Ge49": 45, "Ge52–Ge49–Br81": 96, "Br81–Br82–Ge52": 166, "Ge49–Ge52–Br82": 40}, "bonded_neighbours_Å": {"Ge49": "Cl73 2.15, Ge41 2.43, Ge42 2.46, Br82 2.45", "Ge52": "Cl76 2.15, Ge44 2.43, Ge45 2.44, Br82 2.52", "Br81": "Br82 2.82", "Br82": "Ge49 2.45, Ge52 2.52, Br81 2.82"}, "hirshfeld_charges_e": {"Ge49": 0.19, "Ge52": 0.13, "Br81": -0.35, "Br82": 0.12}, "gap_eV": {"r²SCAN+rVV10": 0.93, "HSE06-D3(BJ)": 1.45}, "dipole_e_Å": -1.52}, {"state": "the path's end", "is": "a minimum", "energy_eV": -1.01, "lengths_Å": {"Ge49–Br81": 2.35, "Ge52–Br82": 2.36, "Br81–Br82": 3.31, "Ge49–Ge52": 4.27}, "bonded_neighbours_Å": {"Ge49": "Cl73 2.28, Br81 2.35, Br82 2.86, Ge41 2.51, Ge42 2.56", "Ge52": "Cl76 2.15, Br82 2.36, Ge44 2.41, Ge45 2.44", "Br81": "Ge49 2.35", "Br82": "Ge52 2.36, Ge49 2.86"}, "hirshfeld_charges_e": {"Ge49": 0.2, "Ge52": 0.17, "Br81": -0.1, "Br82": 0.0}, "gap_eV": {"r²SCAN+rVV10": 1.14, "HSE06-D3(BJ)": 1.5}, "dipole_e_Å": -1.09, "other_bonds_since_the_reactants": "Ge49–Br82 formed"}]}, "structures": {"about": "Positions in Å of the reacting groups and the atoms that hold them, with the vacuum along +z. The minima and saddles are r²SCAN+rVV10's. The slab is periodic in its plane, so two bonded atoms may be printed a cell apart.", "the path's start": "Ge41 4.31 4.19 14.05; Ge42 7.14 7.01 14.03; Ge44 7.01 1.48 14.04; Ge45 9.84 4.31 14.03; Ge49 6.19 5.14 15.29; Ge52 7.98 3.35 15.29; Cl73 5.70 5.68 17.32; Cl76 8.52 2.84 17.31; Br81 4.38 1.44 20.69; Br82 5.65 3.02 19.63", "saddle 1": "Ge41 4.31 4.17 14.08; Ge42 7.18 6.99 13.98; Ge44 7.00 1.48 14.08; Ge45 9.82 4.35 13.97; Ge49 6.14 5.23 15.34; Ge52 8.06 3.31 15.34; Cl73 5.35 6.48 16.93; Cl76 9.31 2.52 16.93; Br81 5.27 2.42 19.76; Br82 6.04 3.21 17.70", "saddle 2": "Ge41 4.32 4.07 13.93; Ge42 7.10 7.15 14.15; Ge44 6.98 1.41 13.94; Ge45 9.84 4.30 14.02; Ge49 5.59 5.60 15.33; Ge52 8.25 2.96 15.31; Cl73 3.80 6.12 16.39; Cl76 9.38 1.78 16.70; Br81 6.31 6.76 18.46; Br82 7.12 4.53 16.92", "the path's end": "Ge41 4.34 4.12 14.08; Ge42 6.99 7.08 14.18; Ge44 6.99 1.34 13.89; Ge45 9.84 4.35 13.99; Ge49 5.38 5.77 15.67; Ge52 8.41 2.79 15.20; Cl73 3.19 5.91 16.28; Cl76 9.68 1.63 16.47; Br81 6.02 6.78 17.69; Br82 7.00 3.73 16.84"}, "notes_on_the_results": {"doubts": ["Another proposed path, which might be lower, came to nothing in DFT. A fragment took another site first."]}, "run_times": ["search for the step's paths with the learned potential PET-MAD and D3(BJ) (82 atoms): 1,181 s on 16 vCPUs (AMD EPYC).", "starts for a second search with the learned potential PET-MAD and D3(BJ) (82 atoms): 137 s on 8 vCPUs (Intel Xeon).", "searches for saddles and their ends with a learned potential, and not DFT (82 atoms): 252 s on one shared H100.", "single points on a second search's paths with the learned potential PET-MAD and D3(BJ) (82 atoms): 64 s on 4 vCPUs (AMD EPYC).", "search for the lowest product with the learned potential PET-MAD and D3(BJ) (82 atoms): 194 s on 16 vCPUs (Intel Xeon).", "first guesses at the step's saddles with the learned potential PET-MAD and D3(BJ) (82 atoms): 154 s on 16 vCPUs (Intel Xeon).", "relaxations with a learned potential, and not DFT (82 atoms): 43 s on one shared H100.", "checks of the proposed structures with the learned potential PET-MAD and D3(BJ) (82 atoms): 21 s on 8 vCPUs (AMD EPYC).", "single points of a molecule or a capped cluster in HSE06-D3(BJ), ωB97M-V, r²SCAN+rVV10, in a triple-zeta basis, in PySCF, 6 runs (23 to 25 atoms): 313 to 451 s each on 32 vCPUs (AMD EPYC, Intel Xeon).", "single points of a molecule or a capped cluster in HSE06-D3(BJ), ωB97M-V, r²SCAN+rVV10, in a triple-zeta basis, in PySCF (2 atoms): 13 s on 8 vCPUs (Intel Xeon)."]}